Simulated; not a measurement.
{"formula": "LaAg3P2S8", "space_group": "C2/c", "property": "point defect", "of": {"defect": "La vacancy"}, "method": {"name": "HSE06 supercell at one k-point, with the atoms held where r²SCAN left them after a search in PBEsol, and corrected for its size", "program": "VASP 6.6.1, with our DFT code for the band gap and the permittivities, and pydefect 0.10.1 for the correction", "known_error": "This sort of defect wasn't checked systematically, but donors' levels deeper than 0.1 eV were 0.3 eV from measured ones on average, and anion vacancies' 0.5 eV; it binds localised holes less deeply than our study in r²SCAN, by up to 2 eV in the widest gaps."}, "notes": ["Charges from +1 to −3 were calculated, in a supercell of 56 atoms whose images lie 9.5 Å apart. There, at one mean-value k-point, away from Γ, VASP relaxed 41 defect structures with PBEsol, and then, with r²SCAN, the best at each charge that the defect held. A relaxation stops, often at its first step in the second functional, once it is predicted to gain under 4 meV more in the first or 8 meV in the second, and that gain is counted. One that runs out of steps may have up to 50 meV left. The size correction (after Kumagai and Oba) uses a static permittivity of 7.1 to 12.4 by axis.", "Only the nearest neighbours are listed, so longer bonds may be left out.", "The remaining notes are on the crystal's structure and ground state.", "r²SCAN puts Cu's and Ag's filled d levels too high, so such a compound's gap is typically 0.6 to 1.1 eV too narrow, and can close."], "caution": "Some of these results are doubtful; see the notes after them.", "structure": {"cell": {"a": 16.995, "b": 9.477, "c": 9.63, "beta": 123.26}, "sites": [["Ag", "4e", 0, 0.0688, 0.25], ["Ag", "8f", 0.1488, 0.1105, 0.7663], ["La", "4e", 0, 0.4631, 0.25], ["P", "8f", 0.1003, 0.2504, 0.0679], ["S", "8f", 0.0402, 0.3131, 0.5756], ["S", "8f", 0.1256, 0.0516, 0.0173], ["S", "8f", 0.1391, 0.2494, 0.3094], ["S", "8f", 0.172, 0.3988, 0.0269]], "relaxed_in": "r²SCAN", "starting_structure": "a guess, made by putting other elements into another crystal's structure, and relaxing or resizing it with learned potentials"}, "values": {"host_band_gap_eV": 3.04, "stable_charges": null, "transition_levels": [{"charges": "+1/-1", "above_valence_band_eV": null, "below_conduction_band_eV": null}, {"charges": "-1/-3", "above_valence_band_eV": 1.61, "below_conduction_band_eV": 1.43}]}, "ground_state": {"method": "r²SCAN", "program": "our DFT code", "energy_above_hull_meV_per_atom": 12, "magnetic_order": "none"}, "notes_on_the_results": {"notes": ["VASP then ran HSE06 on five of the defect's structures and on the perfect cell, with the atoms held. Those are the states that were stable in r²SCAN or might become so, and the hybrid hasn't tested any other charge. The valence-band top is the perfect cell's highest level, moved by r²SCAN's step from its k-point to the true top, and the gap of 3.0 eV is HSE06's by our DFT code.", "As the Fermi level rises through the gap, the defect's charge seems to go from +1 to −1, then −3. (+1/−1) isn't settled: at a charge of 0, its hole might trap itself in so polar a crystal, and no distortion that would trap it was calculated. Whatever that state's energy, the charges +1 and −1 cross 0.69 eV above the valence-band top and 2.35 eV below the conduction-band bottom, so the acceptor level is at least that deep. The charge of +1 may not be stable at all, since the state at a charge of 0 may lie lower. (−1/−3) lies 1.61 eV above the valence-band top and 1.43 eV below the conduction-band bottom. It takes more than one electron at once (negative U), and there the charge −2 lies 0.29 eV higher.", "Counting from the valence-band top, the study from r²SCAN's energies, in the same gap, has (+1/−1) unsettled at 0.70 eV; (−1/−2) at 1.43 eV; (−2/−3) at 1.58 eV. That study's energy at a charge of −2 isn't plain r²SCAN's, whose self-interaction tends to spread a carrier. The trapped hole's energy is taken from its orbital, as calculated in the same structure without that carrier. Not all of that study's levels are settled.", "At a charge of −3, its 8 nearest S (at first 2.92 to 3.16 Å away) move by up to 0.2 Å outwards and 0.1 Å inwards. At a charge of −1, one S atom nearby moves 1.8 Å towards the site, and then has 1 P at 2.02 Å and 1 Ag at 2.68 Å, while one other S atom moves 1.7 Å towards the site, and two S have formed a bond of 2.01 Å. At a charge of +1, one S atom nearby moves 3.4 Å, into the empty site, and then has 2 S at 2.02 to 2.07 Å.", "With self-interaction taken out, the study in r²SCAN traps a hole 1.58 eV from the valence-band top, at a charge of −2. Methods can differ by half an eV or more on such a carrier, even on one structure.", "At a charge of +1 and −1 at least one starting structure didn't settle, or rearranged the whole cell, and is left out. At a charge of −1 or above, the vacancy's holes can bond the anions around it in many ways. So further starting structures brought those anions together, or moved one towards the empty site. The most promising new structures, if any, were also relaxed in r²SCAN, and count where it finds them clearly lower. A still lower one isn't ruled out. Much of the conduction-band bottom lies on La, whose 4f levels r²SCAN misplaces, so the defect's levels are less sure than usual.", "HSE06 often makes so wide a gap too narrow, by a few tenths of an eV or, in the widest, by over 2 eV, so levels may lie further from one edge or both than is given, and one just inside the true gap may be missed."]}, "run_times": {"this_property": ["Our DFT code, r²SCAN single point (28 atoms, 16 k-points): 10 s on 4 vCPUs (AMD EPYC).", "Our DFT code, HSE06 single point with band energies (28 atoms, 16 k-points, bands at 4 k-points): 3.6 min on 32 vCPUs (Intel Xeon).", "Our DFT code, r²SCAN single point with band energies (28 atoms, 3×3×3 k-mesh, bands at 4 k-points): 15 s on 16 vCPUs (Intel Xeon).", "Our DFT code, r²SCAN DFPT Γ-point phonons, permittivity and Born charges with their ground state (28 atoms, 3×3×3 k-mesh, further k-points of its own for the field's response): 4.0 min on 16 vCPUs (Intel Xeon).", "pydefect, finite-size charge corrections, 57 runs: 2 to 5 s each on 4 vCPUs, summing to 2.3 min.", "Its runs, timed or not, include those on the perfect crystal, and the semilocal search for the defect's structures."]}}